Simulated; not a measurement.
{"formula": "VCo8", "space_group": "I4/mmm", "property": "Bader charges", "method": {"name": "r²SCAN, with Bader's analysis of the density", "program": "our DFT code", "known_error": "In our tests on over 100 crystals, our DFT code's and VASP's mean charges of an element differed by 0.01 e in the median, and by about 0.3 e at most, in perchlorates, where our DFT code's match a calculation with all the electrons."}, "notes": ["Sites are numbered by element in the order of the structure's list, and are given only where an element's atoms differ by 0.05 e or more.", "A Bader charge is not an oxidation state: in a salt it's usually smaller, and in an alloy it also counts how the atoms share the space.", "Our own script averages the atoms' charges, and gives any maximum of the density on a bond between two like atoms of a non-metal or metalloid to those atoms.", "Electrons between the atoms, as in an electride, count as an atom's unless the density has a maximum there.", "The remaining notes are on the crystal's structure and ground state.", "r²SCAN puts the magnetic metals Cr, Fe and Co too low in energy beside many of their compounds, so one that has been made can seem unstable, most of all where that element is among its competing phases.", "r²SCAN can give a metal moments that are too large, or that the real one lacks, and can choose the wrong order."], "values": {"mean_charges_e": {"V": 1.03, "Co": -0.13}, "charges_of_unlike_sites_e": {"Co1": -0.17, "Co2": -0.09}, "mean_basin_volumes_Å3": {"V": 9.4, "Co": 11.2}}, "structure": {"cell": {"a": 7.494, "c": 3.536}, "sites": [["V", "2a", 0, 0, 0], ["Co", "8h", 0.3314, 0.3314, 0], ["Co", "8i", 0.3357, 0, 0]], "relaxed_in": "r²SCAN", "starting_structure": "a calculated one from the Open Quantum Materials Database"}, "ground_state": {"method": "r²SCAN", "program": "our DFT code", "energy_above_hull_meV_per_atom": 44, "magnetic_order": "ferrimagnetic"}, "run_times": {"this_property": ["Our DFT code, r²SCAN single point with Bader charges (9 atoms, 1,029 k-points, spin-polarised): 2.1 min on 4 vCPUs (AMD EPYC)."]}}